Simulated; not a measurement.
{"formula": "Cu4InP10", "space_group": "R3m", "property": "electric field gradients and quadrupole couplings", "method": {"name": "r²SCAN", "program": "dft", "known_error": "In our tests on 74 crystals, 83 quadrupole couplings of various elements lay typically 10% from the measured ones, and within 25% four times in five, though small ones can be far off."}, "notes": ["The gradients are for atoms at rest. Vzz is the tensor's principal value of largest size. A coupling is the size of eQVzz/h, for the isotope's tabulated quadrupole moment Q (Stone, IAEA, INDC(NDS)-0833, 2021). A site's number counts its element's sites in the structure's order.", "Spin–orbit coupling is left out, which can move the gradients at and beside In. In our tests it moved some heavy elements' by next to nothing, and Bi's in Bi₂Se₃ by over half.", "At In, P1, P2, P3 and P4, a coarser mesh of k-points may change the gradient by up to a quarter, or by 0.04 × 10²¹ V/m² where it is small."], "caution": "Some of these results are doubtful; see the notes after them.", "structure": {"cell": {"a": 7.285, "c": 17.74}, "sites": [["Cu", "3a", 0, 0, 0], ["Cu", "9b", 0.1711, 0.8289, 0.4598], ["In", "3a", 0, 0, 0.5719], ["P", "3a", 0, 0, 0.1272], ["P", "9b", 0.1629, 0.8371, 0.3336], ["P", "9b", 0.1705, 0.8295, 0.8354], ["P", "9b", 0.1698, 0.8302, 0.9587]], "relaxed_in": "r²SCAN", "starting_structure": "a calculated one, made by putting other elements into a structure from the Materials Project or the Crystallography Open Database and relaxing it with the learned potential PET-OMat"}, "values": {"sites": {"Cu1": {"Vzz_1e21_V_per_m2": -0.05, "asymmetry": 0.0, "Vzz_axis": "along c (towards a neighbouring P)", "isotope": "63Cu", "quadrupole_coupling_size_MHz": 0.253, "highest_NQR_line_MHz": 0.127}, "Cu2": {"Vzz_1e21_V_per_m2": 8.29, "asymmetry": 0.03, "Vzz_axis": "at 73° to its shortest bond (to P)", "isotope": "63Cu", "quadrupole_coupling_size_MHz": 44.1, "highest_NQR_line_MHz": 22.0}, "In": {"Vzz_1e21_V_per_m2": -5.37, "asymmetry": 0.0, "isotope": "115In", "quadrupole_coupling_size_MHz": 100, "highest_NQR_line_MHz": 16.7}, "P1": {"Vzz_1e21_V_per_m2": -7.36, "asymmetry": 0.0}, "P2": {"Vzz_1e21_V_per_m2": -8.33, "asymmetry": 0.76}, "P3": {"Vzz_1e21_V_per_m2": -8.57, "asymmetry": 0.79}, "P4": {"Vzz_1e21_V_per_m2": -7.5, "asymmetry": 0.01}}}, "ground_state": {"method": "r²SCAN", "program": "dft", "energy_above_hull_meV_per_atom": 31, "magnetic_order": "none"}, "notes_on_the_results": {"notes": ["At Cu1, a coarser mesh of k-points changes the gradient by 26%.", "By Löwdin's projections, Cu1's d orbitals hold 9.71 electrons, and dxy + dx²−y² − (dxz + dyz)/2 − dz² is 0.00, with z along the axis of Vzz; Cu2's d orbitals hold 9.72 electrons, and dxy + dx²−y² − (dxz + dyz)/2 − dz² is −0.05, with z along the axis of Vzz. These counts move charge from anions to cations, so they compare only between sites with like neighbours, and to about 0.03 electron. A positive imbalance makes Vzz more positive, but uneven p orbitals, which aren't counted, often outweigh it.", "The remaining notes are on the crystal's structure and ground state.", "The ground state's Fermi level lies about 0.4 eV below a gap of about 1.0 eV, with 1 hole between them for every 15 atoms."]}, "run_times": {"this_property": ["r²SCAN single point with electric field gradients (15 atoms, 9×9×9 k-mesh): 23 s on 16 vCPUs (AMD EPYC).", "r²SCAN single point with electric field gradients (15 atoms, 7×7×7 k-mesh): 38 s on 4 vCPUs (AMD EPYC).", "r²SCAN single point (15 atoms, 7×7×7 k-mesh): 46 s on 4 vCPUs (AMD EPYC).", "Together these used 12 vCPU-minutes."]}}